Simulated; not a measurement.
{"formula": "Y2FeCrO6", "space_group": "P2_1/c", "property": "shifts of the vibrations at Γ with pressure", "method": {"name": "harmonic modes at Γ, from force constants by displacements in r²SCAN+U, in cells with 2% less and more volume, with the shape and atoms relaxed, in the same magnetic order", "program": "The DFT code, with our own scripts for the modes and their slopes", "known_error": "We haven't tested a magnet's slopes against measurement, but in 14 insulators without moments, half of 62 measured slopes, all under 10 cm⁻¹ per GPa, were met within 0.4."}, "notes": ["A Grüneisen parameter is −d ln ν/d ln V, and a slope is that times the frequency over the bulk modulus, both at zero pressure and 0 K.", "In our tests, two codes' Grüneisen parameters differed by up to 0.15 for lines above 170 cm⁻¹, and mostly by up to 0.4 for those from 90 to 150, and none under 90 was compared. For a line near 90 cm⁻¹ that pressure softens fast, they were −5.9 and −4.4.", "Polar modes are taken at their transverse frequencies.", "The cell's angles change too, so the axes' changes needn't add up to the volume's.", "The remaining notes are on the crystal's structure and ground state.", "In our tests on oxides, the gap in r²SCAN with a U missed measured ones by 0.5 eV on average, and was about as often too wide as too narrow.", "r²SCAN+U can choose the wrong magnetic order, or give one to a crystal that really has none."], "structure": {"cell": {"a": 5.266, "b": 5.569, "c": 9.229, "beta": 124.71}, "sites": [["Y", "4e", 0.2683, 0.0682, 0.7498], ["Fe", "2a", 0, 0, 0], ["Cr", "2d", 0.5, 0, 0.5], ["O", "4e", 0.1419, 0.0392, 0.2523], ["O", "4e", 0.2513, 0.6948, 0.0563], ["O", "4e", 0.3671, 0.1991, 0.057]], "relaxed_in": "r²SCAN+U (U = 2.5 eV on Fe and 1 eV on Cr)", "starting_structure": "a calculated one from the Materials Project"}, "values": {"highest_mode_slope_cm-1_per_GPa": 5.1, "highest_mode_gruneisen_parameter": 1.51, "least_gruneisen_parameter_of_modes_from_50_cm-1": 0.72, "modes": [{"frequency_cm-1": 104, "symmetry": "Au", "allowed_in": "infrared", "gruneisen_parameter": 2.3, "slope_cm-1_per_GPa": 1.2, "kinetic_energy_and_motion": "Y 67%, O 19%"}, {"frequency_cm-1": 135, "symmetry": "Au", "allowed_in": "infrared", "gruneisen_parameter": 1.7, "slope_cm-1_per_GPa": 1.1, "kinetic_energy_and_motion": "Y 67%, Fe 23%"}, {"frequency_cm-1": 146, "symmetry": "Bg", "allowed_in": "Raman", "gruneisen_parameter": 1.3, "slope_cm-1_per_GPa": 0.9, "kinetic_energy_and_motion": "Y 95%"}, {"frequency_cm-1": 148, "symmetry": "Bu", "allowed_in": "infrared", "gruneisen_parameter": 1.7, "slope_cm-1_per_GPa": 1.2, "kinetic_energy_and_motion": "Y 63%, Fe 26%"}, {"frequency_cm-1": 150, "symmetry": "Ag", "allowed_in": "Raman", "gruneisen_parameter": 1.1, "slope_cm-1_per_GPa": 0.8, "kinetic_energy_and_motion": "Y 94%"}, {"frequency_cm-1": 164, "symmetry": "Ag", "allowed_in": "Raman", "gruneisen_parameter": 2.9, "slope_cm-1_per_GPa": 2.4, "kinetic_energy_and_motion": "Y 90%"}, {"frequency_cm-1": 174, "symmetry": "Bu", "allowed_in": "infrared", "gruneisen_parameter": 2.73, "slope_cm-1_per_GPa": 2.4, "kinetic_energy_and_motion": "O 52%, Y 20%"}, {"frequency_cm-1": 178, "symmetry": "Ag", "allowed_in": "Raman", "gruneisen_parameter": 2.14, "slope_cm-1_per_GPa": 1.9, "kinetic_energy_and_motion": "Y 76%, O 24%"}, {"frequency_cm-1": 179, "symmetry": "Bg", "allowed_in": "Raman", "gruneisen_parameter": 2.46, "slope_cm-1_per_GPa": 2.2, "kinetic_energy_and_motion": "Y 64%, O 36%"}, {"frequency_cm-1": 182, "symmetry": "Au", "allowed_in": "infrared", "gruneisen_parameter": 1.58, "slope_cm-1_per_GPa": 1.4, "kinetic_energy_and_motion": "O 29%, Y 26%, Fe 25%"}, {"frequency_cm-1": 194, "symmetry": "Bu", "allowed_in": "infrared", "gruneisen_parameter": 1.31, "slope_cm-1_per_GPa": 1.3, "kinetic_energy_and_motion": "Fe 33%, Y 30%, Cr 26%"}, {"frequency_cm-1": 202, "symmetry": "Bu", "allowed_in": "infrared", "gruneisen_parameter": 1.96, "slope_cm-1_per_GPa": 2.0, "kinetic_energy_and_motion": "Y 45%, O 29%"}, {"frequency_cm-1": 216, "symmetry": "Bg", "allowed_in": "Raman", "gruneisen_parameter": 1.48, "slope_cm-1_per_GPa": 1.6, "kinetic_energy_and_motion": "Y 95%"}, {"frequency_cm-1": 222, "symmetry": "Au", "allowed_in": "infrared", "gruneisen_parameter": 1.19, "slope_cm-1_per_GPa": 1.3, "kinetic_energy_and_motion": "Fe 62%, Y 18%"}, {"frequency_cm-1": 230, "symmetry": "Au", "allowed_in": "infrared", "gruneisen_parameter": 1.57, "slope_cm-1_per_GPa": 1.8, "kinetic_energy_and_motion": "Y 31%, Fe 30%, O 21%"}, {"frequency_cm-1": 262, "symmetry": "Bg", "allowed_in": "Raman", "gruneisen_parameter": 1.36, "slope_cm-1_per_GPa": 1.8, "kinetic_energy_and_motion": "O 78%, Y 22%"}, {"frequency_cm-1": 265, "symmetry": "Au", "allowed_in": "infrared", "gruneisen_parameter": 1.37, "slope_cm-1_per_GPa": 1.8, "kinetic_energy_and_motion": "O 43%, Cr 39%, Fe 17%"}, {"frequency_cm-1": 270, "symmetry": "Au", "allowed_in": "infrared", "gruneisen_parameter": 1.56, "slope_cm-1_per_GPa": 2.1, "kinetic_energy_and_motion": "O 52%, Cr 24%, Fe 20%"}, {"frequency_cm-1": 276, "symmetry": "Ag", "allowed_in": "Raman", "gruneisen_parameter": 1.34, "slope_cm-1_per_GPa": 1.9, "kinetic_energy_and_motion": "O 75%, Y 25%"}, {"frequency_cm-1": 279, "symmetry": "Bu", "allowed_in": "infrared", "gruneisen_parameter": 1.56, "slope_cm-1_per_GPa": 2.2, "kinetic_energy_and_motion": "Fe 64%, O 28%"}, {"frequency_cm-1": 287, "symmetry": "Bu", "allowed_in": "infrared", "gruneisen_parameter": 2.12, "slope_cm-1_per_GPa": 3.0, "kinetic_energy_and_motion": "Fe 54%, Cr 24%, O 20%"}, {"frequency_cm-1": 311, "symmetry": "Au", "allowed_in": "infrared", "gruneisen_parameter": 1.47, "slope_cm-1_per_GPa": 2.3, "kinetic_energy_and_motion": "O 42%, Fe 38%"}, {"frequency_cm-1": 313, "symmetry": "Bg", "allowed_in": "Raman", "gruneisen_parameter": 0.84, "slope_cm-1_per_GPa": 1.3, "kinetic_energy_and_motion": "O 95%"}, {"frequency_cm-1": 318, "symmetry": "Bu", "allowed_in": "infrared", "gruneisen_parameter": 1.19, "slope_cm-1_per_GPa": 1.9, "kinetic_energy_and_motion": "O 35%, Fe 29%, Cr 20%"}, {"frequency_cm-1": 320, "symmetry": "Au", "allowed_in": "infrared", "gruneisen_parameter": 1.22, "slope_cm-1_per_GPa": 1.9, "kinetic_energy_and_motion": "O 52%, Fe 22%"}, {"frequency_cm-1": 322, "symmetry": "Ag", "allowed_in": "Raman", "gruneisen_parameter": 1.09, "slope_cm-1_per_GPa": 1.8, "kinetic_energy_and_motion": "O 91%"}, {"frequency_cm-1": 339, "symmetry": "Bu", "allowed_in": "infrared", "gruneisen_parameter": 0.72, "slope_cm-1_per_GPa": 1.2, "kinetic_energy_and_motion": "O 55%, Cr 27%"}, {"frequency_cm-1": 340, "symmetry": "Ag", "allowed_in": "Raman", "gruneisen_parameter": 0.83, "slope_cm-1_per_GPa": 1.4, "kinetic_energy_and_motion": "O 98%"}, {"frequency_cm-1": 356, "symmetry": "Bg", "allowed_in": "Raman", "gruneisen_parameter": 1.48, "slope_cm-1_per_GPa": 2.6, "kinetic_energy_and_motion": "O 95%"}, {"frequency_cm-1": 360, "symmetry": "Au", "allowed_in": "infrared", "gruneisen_parameter": 1.14, "slope_cm-1_per_GPa": 2.0, "kinetic_energy_and_motion": "O 54%, Fe 21%"}, {"frequency_cm-1": 363, "symmetry": "Bu", "allowed_in": "infrared", "gruneisen_parameter": 0.91, "slope_cm-1_per_GPa": 1.7, "kinetic_energy_and_motion": "O 63%, Cr 24%"}, {"frequency_cm-1": 383, "symmetry": "Au", "allowed_in": "infrared", "gruneisen_parameter": 1.27, "slope_cm-1_per_GPa": 2.4, "kinetic_energy_and_motion": "Cr 54%, O 39%"}, {"frequency_cm-1": 396, "symmetry": "Au", "allowed_in": "infrared", "gruneisen_parameter": 1.6, "slope_cm-1_per_GPa": 3.2, "kinetic_energy_and_motion": "O 76%, Cr 19%"}, {"frequency_cm-1": 398, "symmetry": "Bg", "allowed_in": "Raman", "gruneisen_parameter": 1.45, "slope_cm-1_per_GPa": 2.9, "kinetic_energy_and_motion": "O 92%"}, {"frequency_cm-1": 399, "symmetry": "Bu", "allowed_in": "infrared", "gruneisen_parameter": 1.35, "slope_cm-1_per_GPa": 2.7, "kinetic_energy_and_motion": "Cr 47%, O 29%, Fe 16%"}, {"frequency_cm-1": 413, "symmetry": "Bu", "allowed_in": "infrared", "gruneisen_parameter": 1.83, "slope_cm-1_per_GPa": 3.8, "kinetic_energy_and_motion": "O 69%, Cr 29%"}, {"frequency_cm-1": 424, "symmetry": "Ag", "allowed_in": "Raman", "gruneisen_parameter": 1.26, "slope_cm-1_per_GPa": 2.7, "kinetic_energy_and_motion": "O 97%"}, {"frequency_cm-1": 437, "symmetry": "Bu", "allowed_in": "infrared", "gruneisen_parameter": 1.27, "slope_cm-1_per_GPa": 2.8, "kinetic_energy_and_motion": "O 75%, Cr 21%"}, {"frequency_cm-1": 454, "symmetry": "Ag", "allowed_in": "Raman", "gruneisen_parameter": 1.55, "slope_cm-1_per_GPa": 3.5, "kinetic_energy_and_motion": "O 99%"}, {"frequency_cm-1": 460, "symmetry": "Au", "allowed_in": "infrared", "gruneisen_parameter": 1.4, "slope_cm-1_per_GPa": 3.2, "kinetic_energy_and_motion": "O 80%, Cr 16%"}, {"frequency_cm-1": 471, "symmetry": "Ag", "allowed_in": "Raman", "gruneisen_parameter": 1.55, "slope_cm-1_per_GPa": 3.6, "kinetic_energy_and_motion": "O 100%"}, {"frequency_cm-1": 475, "symmetry": "Bg", "allowed_in": "Raman", "gruneisen_parameter": 1.71, "slope_cm-1_per_GPa": 4.1, "kinetic_energy_and_motion": "O 99%; stretches Fe–O"}, {"frequency_cm-1": 496, "symmetry": "Au", "allowed_in": "infrared", "gruneisen_parameter": 2.49, "slope_cm-1_per_GPa": 6.2, "kinetic_energy_and_motion": "O 91%; stretches Fe–O"}, {"frequency_cm-1": 502, "symmetry": "Bu", "allowed_in": "infrared", "gruneisen_parameter": 1.87, "slope_cm-1_per_GPa": 4.7, "kinetic_energy_and_motion": "O 94%; stretches Cr–O"}, {"frequency_cm-1": 508, "symmetry": "Bg", "allowed_in": "Raman", "gruneisen_parameter": 1.5, "slope_cm-1_per_GPa": 3.8, "kinetic_energy_and_motion": "O 99%"}, {"frequency_cm-1": 509, "symmetry": "Ag", "allowed_in": "Raman", "gruneisen_parameter": 1.95, "slope_cm-1_per_GPa": 5.0, "kinetic_energy_and_motion": "O 100%; stretches Cr–O"}, {"frequency_cm-1": 520, "symmetry": "Bu", "allowed_in": "infrared", "gruneisen_parameter": 1.3, "slope_cm-1_per_GPa": 3.4, "kinetic_energy_and_motion": "O 94%"}, {"frequency_cm-1": 522, "symmetry": "Ag", "allowed_in": "Raman", "gruneisen_parameter": 1.7, "slope_cm-1_per_GPa": 4.4, "kinetic_energy_and_motion": "O 100%; stretches Cr–O"}, {"frequency_cm-1": 530, "symmetry": "Au", "allowed_in": "infrared", "gruneisen_parameter": 1.82, "slope_cm-1_per_GPa": 4.8, "kinetic_energy_and_motion": "O 96%; stretches Cr–O and Fe–O"}, {"frequency_cm-1": 538, "symmetry": "Au", "allowed_in": "infrared", "gruneisen_parameter": 1.83, "slope_cm-1_per_GPa": 5.0, "kinetic_energy_and_motion": "O 92%; stretches Cr–O"}, {"frequency_cm-1": 541, "symmetry": "Bu", "allowed_in": "infrared", "gruneisen_parameter": 2.37, "slope_cm-1_per_GPa": 6.4, "kinetic_energy_and_motion": "O 94%; stretches Cr–O and Fe–O"}, {"frequency_cm-1": 543, "symmetry": "Bg", "allowed_in": "Raman", "gruneisen_parameter": 1.0, "slope_cm-1_per_GPa": 2.7, "kinetic_energy_and_motion": "O 100%"}, {"frequency_cm-1": 560, "symmetry": "Bu", "allowed_in": "infrared", "gruneisen_parameter": 1.52, "slope_cm-1_per_GPa": 4.3, "kinetic_energy_and_motion": "O 95%; stretches Cr–O and Fe–O"}, {"frequency_cm-1": 564, "symmetry": "Au", "allowed_in": "infrared", "gruneisen_parameter": 1.28, "slope_cm-1_per_GPa": 3.6, "kinetic_energy_and_motion": "O 78%, Cr 19%; stretches Cr–O"}, {"frequency_cm-1": 641, "symmetry": "Bg", "allowed_in": "Raman", "gruneisen_parameter": 1.65, "slope_cm-1_per_GPa": 5.3, "kinetic_energy_and_motion": "O 97%; stretches Cr–O and Fe–O"}, {"frequency_cm-1": 651, "symmetry": "Bg", "allowed_in": "Raman", "gruneisen_parameter": 1.35, "slope_cm-1_per_GPa": 4.4, "kinetic_energy_and_motion": "O 100%; stretches Fe–O and Cr–O"}, {"frequency_cm-1": 673, "symmetry": "Ag", "allowed_in": "Raman", "gruneisen_parameter": 1.51, "slope_cm-1_per_GPa": 5.1, "kinetic_energy_and_motion": "O 100%; stretches Cr–O and Fe–O"}], "bulk_modulus_GPa": 199, "percent_change_of_axes_for_1_percent_of_volume": {"a": 0.35, "b": 0.27, "c": 0.37}}, "ground_state": {"method": "r²SCAN+U", "program": "dft", "energy_above_hull_meV_per_atom": 6, "magnetic_order": "ferrimagnetic"}, "notes_on_the_results": {"notes": ["A separate calculation of its harmonic spectrum, by frozen waves, found no imaginary mode at its own wavevectors."]}, "run_times": {"this_property": ["r²SCAN+U relaxation in a fixed cell, 9 runs (20 atoms, 200 k-points, spin-polarised): from 20 s (1 step) to 51 s (4 steps) on 16 vCPUs, summing to 5.4 min.", "r²SCAN+U finite-difference Γ-point phonons with their ground state, 3 runs (20 atoms, 72 k-points, spin-polarised): 3.9 to 8.7 min each on 16 vCPUs, summing to 20 min.", "Together these used 6.9 vCPU-hours."]}}